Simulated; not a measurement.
{"formula": "AgCuF3", "space_group": "C2/m", "property": "refractive index and optical absorption", "method": {"name": "r²SCAN by independent particles, moved to HSE06's gap, without excitons, local fields, phonons or spin–orbit coupling", "program": "dft", "known_error": "We have no test on magnets, and in our tests on 54 other crystals with direct gaps over 1.2 eV, it missed the refractive index measured below the gap by 3% on average."}, "notes": ["The onsets share the error of HSE06's gap. In our tests on 44 magnetic insulators of 3d metals, HSE06 missed the measured gap, mostly an edge of absorption, by 0.7 eV on average, and was usually too wide.", "The remaining notes are on the crystal's structure and ground state.", "r²SCAN can choose the wrong magnetic order, or give one to a crystal that really has none."], "caution": "Some of these results are doubtful; see the notes after them.", "structure": {"cell": {"a": 10.618, "b": 3.857, "c": 6.449, "beta": 103.38}, "sites": [["Ag", "4i", 0.1153, 0, 0.4167], ["Cu", "4i", 0.3719, 0, 0.0827], ["F", "4i", 0.14, 0, 0.9236], ["F", "4i", 0.3461, 0, 0.3602], ["F", "4i", 0.4063, 0, 0.8087]], "relaxed_in": "r²SCAN", "starting_structure": "a calculated one from the Alexandria database"}, "values": {"refractive_index_at_long_wavelengths": 1.77, "electronic_permittivity": 3.14, "refractive_index_at_589_nm": 1.83, "refractive_index_at_589_nm_by_polarisation": {"at 30° from a": 1.7, "at 16° from c": 1.87, "along b": 1.93}, "birefringence_at_long_wavelengths": 0.172, "birefringence_at_589_nm": 0.229, "abbe_number": 14, "onset_of_direct_absorption_at_1_per_μm_eV": 3.29, "onset_above_band_gap_eV": 0.11, "onset_of_direct_absorption_at_10_per_μm_eV": 3.5, "direct_absorption_at_589_nm_per_μm": 0, "efficiency_of_an_ideal_solar_cell_0.5_μm_thick_by_direct_absorption_percent": 2.3}, "ground_state": {"method": "r²SCAN", "program": "dft", "energy_above_hull_meV_per_atom": 17, "magnetic_order": "antiferromagnetic"}, "notes_on_the_results": {"notes": ["Every transition is moved up by 1.77 eV, which makes the least direct gap 3.22 eV, as in HSE06. The band gap in HSE06 is 3.18 eV, and without phonons nothing is absorbed between the two.", "The transition across r²SCAN's least direct gap is forbidden or nearly so: its Kane energy 2|p|²/m is under 0.01 eV. No transition at that point up to 3.0 eV higher has a mean Kane energy of 1 eV.", "Some polarisation reaches 1 per μm at 3.26 eV, and at 3.42 eV all of them do, a spread of 0.16 eV. The first polarisation lies nearly perpendicular to the ac plane and the last nearly perpendicular to the bc plane, 88° apart.", "Up to 10 eV, the mean ε₂, smoothed by 0.1 eV, has peaks of 1.9 at 3.7 eV, 1.8 at 4.7 eV, 1.2 at 6.7 eV and 1.9 at 7.5 eV.", "Sunlight (AM1.5G) offers 1.1 mA/cm² above the band gap of 3.18 eV, of which a film 500 nm thick on a mirror, with no reflection at its front, absorbs 0.9. With only the radiative loss of a perfect absorber with that gap, a film's efficiency would be 2.3%. That is as uncertain as the absorption near the edge.", "The shift exceeds the gap that it corrects, so the strength of the absorption near the edge is uncertain. Where that absorption is strong, the index is uncertain too, even at long wavelengths. In a magnet one shift for all transitions is crude, and those within an ion's own shell, which colour many such crystals, are missing.", "The remaining notes are on the crystal's structure and ground state.", "The crystal lies 17 meV per atom above another structure of this formula, one from the Materials Project in space group P-1.", "Without a U, the gap in r²SCAN of a compound with moments on an open d shell can be several times too narrow."]}, "run_times": {"this_property": ["HSE06 single point with band energies (20 atoms, 36 k-points, bands at 8 k-points, spin-polarised): 71 s on 16 vCPUs (AMD EPYC).", "r²SCAN single point with independent-particle optics (20 atoms, 175 k-points, 175 bands, k·p interpolation between the k-points, spin-polarised): 1.9 min on 16 vCPUs (AMD EPYC).", "r²SCAN single point with independent-particle optics (20 atoms, 175 k-points, 1 k-point for the optics, 26 empty bands, spin-polarised): 54 s on 16 vCPUs (AMD EPYC).", "Together these used 64 vCPU-minutes."]}}